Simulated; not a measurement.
{"formula": "MgTaVO6", "space_group": "P4_2nm", "property": "Pockels effect", "method": {"name": "r²SCAN perturbation theory for χ⁽²⁾, the Raman tensors, the Born charges and the vibrations at Γ, in a clamped cell at 0 K and at low optical frequency", "program": "The DFT code, with our own scripts for combining those by Veithen, Gonze and Ghosez's formula", "known_error": "In our tests of χ⁽²⁾, from which the electrons' part follows, on CdTe, ZnGeP₂, GaAs and ZnO, whose gaps in r²SCAN are under 1.5 eV, the largest entries were 1.2, 1.2, 1.35 and 3.2 times those measured with infrared light (ZnO's by Zu et al., arXiv:2304.14532), and a smaller entry was far rougher."}, "notes": ["The electrons' response keeps r²SCAN's own gap, which is about 1.3 eV on its k-mesh, though a mesh can miss the band edges. The electrons' part of r doesn't rest on the vibrations, and is given for its own best directions.", "The values leave out spin–orbit coupling.", "The remaining notes are on the crystal's structure and ground state.", "The gap in r²SCAN is typically 20 to 30% too narrow, by our tests."], "structure": {"cell": {"a": 4.637, "c": 8.896}, "sites": [["Mg", "2a", 0, 0, 0], ["Ta", "2a", 0, 0, 0.3328], ["V", "2a", 0, 0, 0.6686], ["O", "4c", 0.1866, 0.1866, 0.513], ["O", "4c", 0.1978, 0.1978, 0.8217], ["O", "4c", 0.2109, 0.2109, 0.1792]], "relaxed_in": "r²SCAN", "starting_structure": "a calculated one from the Alexandria database"}, "values": {"largest_r_pm_per_V": null, "largest_n3r_pm_per_V": null, "largest_n3r_over_the_permittivity_along_the_field_pm_per_V": null, "largest_electrons_part_pm_per_V": 1.37, "refractive_indices_for_light_polarised": {"across c": 2.608, "along c": 2.649}}, "ground_state": {"method": "r²SCAN", "program": "dft", "energy_above_hull_meV_per_atom": 96, "magnetic_order": "none"}, "notes_on_the_results": {"notes": ["No r is given. A vibration at Γ is imaginary, at 179i cm⁻¹, so in r²SCAN the crystal would distort, unless zero-point motion or heat holds it. The ions' response is given only at a minimum. That vibration's kinetic energy is 40% V, 38% Ta and 19% O. Moving the atoms along the vibration at 179i cm⁻¹ would lower the space group to Cm or Pc, or further, depending on how its components are combined."]}, "run_times": {"this_property": ["r²SCAN DFPT Raman tensors and χ⁽²⁾ with their ground state (18 atoms, 75 k-points, further k-points of its own for the field's response): 84 s on 16 vCPUs (Intel Xeon).", "r²SCAN DFPT Γ-point phonons, permittivity and Born charges with their ground state (18 atoms, 128 k-points, further k-points of its own for the field's response): 2.3 min on 16 vCPUs (Intel Xeon).", "Together these used 59 vCPU-minutes."]}}